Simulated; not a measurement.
{"formula": "Ni15Ge4Si", "space_group": "P4/mmm", "property": "electric field gradients and quadrupole couplings", "method": {"name": "r²SCAN", "program": "our DFT code", "known_error": "In our tests on 74 crystals, none a known magnet or with a U, 83 quadrupole couplings lay typically 10% from the measured ones, but small ones can be far off, and in four salts with nearly degenerate d orbitals Fe's Mössbauer splittings were mostly 1.6 to 3 times too large."}, "notes": ["The gradients are for atoms at rest. Vzz is the tensor's principal value of largest size. A coupling is the size of eQVzz/h, for the isotope's tabulated quadrupole moment Q (Stone, IAEA, INDC(NDS)-0833, 2021). A site's number counts its element's sites in the structure's order.", "The gradients are those of the magnetic state, whose order, uneven filling of the orbitals or slight distortion can give a site a gradient or an asymmetry that the structure's symmetry forbids. Where it makes a site's atoms differ, the largest is given. An NQR line leaves out the hyperfine field of that order, which would split it."], "caution": "Some of these results are doubtful; see the notes after them.", "values": {"sites": {"Ni1": {"Vzz_1e21_V_per_m2": -4.85, "asymmetry": 0.0, "isotope": "61Ni", "quadrupole_coupling_size_MHz": 19.0, "highest_NQR_line_MHz": 9.5}, "Ni2": {"Vzz_1e21_V_per_m2": -5.05, "asymmetry": 0.01, "isotope": "61Ni", "quadrupole_coupling_size_MHz": 19.8, "highest_NQR_line_MHz": 9.89}, "Ni3": {"Vzz_1e21_V_per_m2": -5.02, "asymmetry": 0.0, "isotope": "61Ni", "quadrupole_coupling_size_MHz": 19.7, "highest_NQR_line_MHz": 9.83}, "Ni4": {"Vzz_1e21_V_per_m2": -5.07, "asymmetry": 0.0, "isotope": "61Ni", "quadrupole_coupling_size_MHz": 19.9, "highest_NQR_line_MHz": 9.93}, "Ni5": {"Vzz_1e21_V_per_m2": -4.97, "asymmetry": 0.02, "isotope": "61Ni", "quadrupole_coupling_size_MHz": 19.5, "highest_NQR_line_MHz": 9.73}, "Ni6": {"Vzz_1e21_V_per_m2": -5.04, "asymmetry": 0.01, "isotope": "61Ni", "quadrupole_coupling_size_MHz": 19.7, "highest_NQR_line_MHz": 9.87}, "Ge1": {"Vzz_1e21_V_per_m2": 0.48, "asymmetry": 0.0, "Vzz_axis": "along c", "isotope": "73Ge", "quadrupole_coupling_size_MHz": 2.26, "highest_NQR_line_MHz": 0.377}, "Ge2": {"Vzz_1e21_V_per_m2": 0.1, "asymmetry": 0.0, "Vzz_axis": "along c", "isotope": "73Ge", "quadrupole_coupling_size_MHz": 0.459, "highest_NQR_line_MHz": 0.076}, "Si": {"Vzz_1e21_V_per_m2": -0.37, "asymmetry": 0.0}}}, "structure": {"cell": {"a": 3.519, "c": 17.596}, "sites": [["Ni", "1a", 0, 0, 0], ["Ni", "2e", 0, 0.5, 0.5], ["Ni", "2g", 0, 0, 0.1975], ["Ni", "2g", 0, 0, 0.3992], ["Ni", "4i", 0, 0.5, 0.0961], ["Ni", "4i", 0, 0.5, 0.2984], ["Ge", "2h", 0.5, 0.5, 0.1978], ["Ge", "2h", 0.5, 0.5, 0.3993], ["Si", "1c", 0.5, 0.5, 0]], "relaxed_in": "r²SCAN", "starting_structure": "a calculated one from the Alexandria database"}, "ground_state": {"method": "r²SCAN", "program": "our DFT code", "energy_above_hull_meV_per_atom": 0, "magnetic_order": "ferromagnetic", "kind_of_order_is_decided_in_this_method": false}, "notes_on_the_results": {"notes": ["By Löwdin's projections, Ge1's p orbital along the axis of Vzz holds 1.03 electrons, and the two across it 1.04 each on average; Ge2's p orbital along the axis of Vzz holds 1.04 electrons, and the two across it 1.04 each on average. These counts move charge from anions to cations, so they compare only between sites with like neighbours, and to about 0.03 electron. In our tests an imbalance of under 0.2 electron followed the gradient poorly.", "The gradient at Ni1, Ni2, Ni3, Ni4, Ni5 and Ni6 is less sure than the known error says. In our repeats of gradients over 0.3 × 10²¹ V/m² that passed our other checks, our DFT code's and VASP's sizes differed by over a quarter at 17 of 48 sites of Ni and 12 of 44 of Ir, against 4% of all others.", "At Ni1, Ni2, Ni3, Ni4, Ni5, Ni6 and Si, a coarser mesh of k-points may change the gradient by up to a quarter, or by 0.04 × 10²¹ V/m² where it is small.", "The remaining notes are on the crystal's structure and ground state.", "The magnetic order is undecided, since the lowest states are too close to rank with confidence. DFT often gives a metal weak moments that the real one lacks, so this one's may not be real."]}, "run_times": {"this_property": ["Our DFT code, r²SCAN single point with electric field gradients, 2 runs (20 atoms, spin-polarised): 3.0 min (392 k-points) and 8.1 min (900 k-points) on 16 vCPUs.", "Our DFT code, r²SCAN single point (20 atoms, 968 k-points, spin-polarised): 5.0 min on 16 vCPUs (AMD EPYC).", "Together these used 4.3 vCPU-hours."]}}